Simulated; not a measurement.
{"formula": "CrRuAs2", "space_group": "Pmn2_1", "property": "magnetic ground state among collinear orders", "method": {"name": "r²SCAN", "program": "dft", "known_error": "On metals of V to Ni other than oxides and halides in our tests, it told rightly whether a magnet has a net moment or is an antiferromagnet in 82 of 96, made strong magnets' net moments 14% too large on average, and gave moments to 13 of 22 that have no magnetic order. Its competing phases and elements may have used any of our builds. Put on one zero, their energies agreed within 0.13 meV per atom in nine of ten, but about one magnetic run in fifty ended in another state."}, "notes": ["The moments are spins alone, and a site's is that within a sphere whose radius is about 0.4 of its atom's shortest bond.", "A label such as As1 counts that element's sites, in the structure's order.", "Moments that are too large can reverse the polarisation's sign, as they do in iron.", "r²SCAN puts the magnetic metals Cr, Fe and Co too low in energy beside many of their compounds, so one that has been made can seem unstable, most of all where that element is among its competing phases.", "In our tests r²SCAN made most magnetic metals' net moments too large, a few by over half. A weak moment can be several times too large, and even a large one may not be real."], "caution": "Some of these results are doubtful; see the notes after them.", "values": {"magnetic_order": "ferromagnetic", "kind_of_order_is_decided_in_this_method": true, "net_moment_μB_per_formula_unit": 2.73, "magnetisation_T": 0.51, "site_moments_μB": {"Cr": 2.74, "Ru": 0.04, "As1": -0.12, "As2": -0.12}, "spin_polarisation_at_fermi_level_percent": -15, "list_of_orders": [{"order": "parallel spins", "energy_meV_per_magnetic_atom": 0}, {"order": "spins opposed in none of the Cr–Cr pairs at 3.62 Å, half at 4.50 Å, half at 4.58 Å and none at 5.58 Å", "energy_meV_per_magnetic_atom": 91}, {"order": "spins opposed in half of the Cr–Cr pairs at 3.62 Å, 1/4 at 4.50 Å, 1/4 at 4.58 Å and none at 5.58 Å", "energy_meV_per_magnetic_atom": 95}, {"order": "spins opposed in none of the Cr–Cr pairs at 3.62 Å, none at 4.50 Å, all at 4.58 Å and all at 5.58 Å", "energy_meV_per_magnetic_atom": 116}, {"order": "spins opposed in all of the Cr–Cr pairs at 3.62 Å, half at 4.50 Å, half at 4.58 Å and none at 5.58 Å", "energy_meV_per_magnetic_atom": 157}]}, "structure": {"cell": {"a": 3.615, "b": 5.579, "c": 6.176}, "sites": [["Cr", "2a", 0, 0.244, 0], ["Ru", "2a", 0, 0.7493, 0.0954], ["As", "2a", 0, 0.0602, 0.3801], ["As", "2a", 0, 0.5474, 0.7142]], "relaxed_in": "r²SCAN", "starting_structure": "a calculated one from the Open Quantum Materials Database"}, "ground_state": {"method": "r²SCAN", "program": "dft", "energy_above_hull_meV_per_atom": 29}, "notes_on_the_results": {"notes": ["By their coarse meshes of k-points, the list's energies can be several meV off.", "The polarisation is averaged over about 0.1 eV, and is negative since it favours the minority spin.", "This is the lowest state found from 13 collinear starts. The list's distances and energies, per Cr, are from rougher runs with fewer k-points, on the structure relaxed from parallel spins. With the two compared states relaxed and with the full k-points, the best other state of short period (spins opposed in none of the pairs at 3.62 Å, half at 4.50 Å, half at 4.58 Å and all at 5.58 Å) lies 133 meV per Cr higher. An order that turns over less often, as with two layers up and two down, or unevenly, as with one spin in four, lies closer to parallel spins, at +84 meV per Cr with the full k-points, but isn't counted as the best other state. At least one more order whose period is longer than the shortest in its direction lies closer too, and isn't counted either. The list leaves out further states, from +122 up."]}}